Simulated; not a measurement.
{"formula": "ZnTa2N4", "space_group": "Fd-3m", "property": "refractive index and optical absorption", "method": {"name": "r²SCAN by independent particles, moved to HSE06's gap, without excitons, local fields, phonons or spin–orbit coupling", "program": "dft", "known_error": "In our tests on 54 crystals with direct gaps over 1.2 eV, it missed the refractive index measured below the gap by 3% on average, while Abbe numbers were about a quarter too high, and absorption near the edge was often only half the measured."}, "notes": ["The onsets share the error of HSE06's gap. In our tests on 150 semiconductors to which it gave 1 to 4 eV, HSE06 missed the measured gap by 0.3 eV on average, and was up to about 1 eV too narrow in ionic ones."], "caution": "Some of these results are doubtful; see the notes after them.", "structure": {"origin_choice": 2, "cell": {"a": 8.728}, "sites": [["Zn", "8a", 0.125, 0.125, 0.125], ["Ta", "16d", 0.5, 0.5, 0.5], ["N", "32e", 0.2609, 0.2609, 0.2609]], "relaxed_in": "r²SCAN", "starting_structure": "a calculated one from the Alexandria database"}, "values": {"refractive_index_at_long_wavelengths": 3.15, "electronic_permittivity": 9.9, "refractive_index_at_589_nm": 3.66, "abbe_number": null, "onset_of_direct_absorption_at_1_per_μm_eV": 1.16, "onset_above_band_gap_eV": 0.03, "onset_of_direct_absorption_at_10_per_μm_eV": 2.26, "direct_absorption_at_589_nm_per_μm": 5.9, "efficiency_of_an_ideal_solar_cell_0.5_μm_thick_by_direct_absorption_percent": 30.8}, "ground_state": {"method": "r²SCAN", "program": "dft", "energy_above_hull_meV_per_atom": 30, "magnetic_order": "none"}, "notes_on_the_results": {"notes": ["Every transition is moved up by 0.57 eV, which makes the least direct gap 1.13 eV, as in HSE06. That is also its band gap.", "The transition across r²SCAN's least direct gap, at Γ, is weak: its Kane energy 2|p|²/m is 0.83 eV, as a mean over polarisations. Several states lie at each end, and the Kane energy is summed over those at one end. The first transition at that point whose mean Kane energy is 1 eV or more lies 0.97 eV higher.", "Up to 8 eV, the mean ε₂, smoothed, has peaks of 11 at 3.2 eV, 12 at 3.8 eV and 8.0 at 7.6 eV.", "Light of 589 nm lies above the direct gap, so the index there is the real part of a complex one, which we haven't tested and which can change fast with the wavelength. The index rises by 0.3009 from 656 to 486 nm, for an Abbe number of 8.8, which doesn't count, since the crystal absorbs at or near those wavelengths.", "Sunlight (AM1.5G) offers 43.4 mA/cm² above the band gap of 1.13 eV, of which a film 500 nm thick on a mirror, with no reflection at its front, absorbs 40.1. With only the radiative loss of a perfect absorber with that gap, a film's efficiency would be 30.8%. That is as uncertain as the absorption near the edge.", "The shift exceeds the gap that it corrects, so the strength of the absorption near the edge is uncertain.", "The remaining notes are on the crystal's structure and ground state.", "At its size, the gap in r²SCAN is typically 20 to 40% too narrow, by our tests, and can be under half the real one."]}, "run_times": {"this_property": ["HSE06 single point (14 atoms, 5×5×5 k-mesh): 15 s on 16 vCPUs (AMD EPYC).", "r²SCAN single point with independent-particle optics, 2 runs (14 atoms, 6×6×6 k-mesh): 5 s (1 k-point for the optics, 38 empty bands) and 34 s (59 empty bands) on 4 vCPUs (AMD EPYC).", "Together these used 6.6 vCPU-minutes."]}}